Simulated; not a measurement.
{"fragment": "Zr(CH3CH(CH2)CH3)F3", "formula": "ZrC4H9F3", "abbreviations": {"CH3CH(CH2)CH3": "isobutyl, C4H9"}, "face": "D0₂₃-ZrAl₃(110)", "about": "Part of a network of reactions for the thermal atomic layer deposition of ZrAl3 on itself. The slab was cut from the crystal at rev-vdW-DF2's lattice (a = 4.007, c = 17.296 Å), and is 8.6 Å thick, with its lowest 57% of atoms held and Al outermost. In rev-vdW-DF2 it had the lowest surface energy of 26 endings of 5 low-index faces that aren't polar, each in its smallest cell, at chemical potentials midway between those of the film's equilibria with its two neighbouring solids. In rev-vdW-DF2's tests of this slab with Cl, CO and an adatom, a finer k-mesh than the energies' moved an energy of adsorption by up to 0.03 eV (1.9%), a wider cell (where the site was the same) by 0.01 eV (0.7%), and more held layers by 0.05 eV (3.6%), where the percentages are of those energies' mean size. The film is taken to be this form of the crystal, though it may grow in another, or be amorphous.", "method": "Plane-wave PAW DFT. rev-vdW-DF2 made the structures and vibrations, from starts that learned potentials proposed, and r²SCAN+rVV10, optB88-vdW and RPBE are single points on those structures. optB88-vdW is close kin to rev-vdW-DF2, so their agreement shows little, and RPBE has no dispersion, so it binds large fragments too weakly. A star marks what is adsorbed. Each fragment is alone in its cell on a clean face, where a film that grows is crowded and rough. Energies are electronic, with no zero-point energy unless they say so. The slab is Al66Zr18, with its lowest 48 atoms held, in a cell of 1.47 nm² by 27.5 Å, with a dipole correction. Its k-mesh is 2×2 shifted for structures and 3×3 shifted for energies, which are extrapolated from a Gaussian smearing of 0.2 eV. Each energy had a search for lower electronic states. rev-vdW-DF2's also tested for a magnet, and the other methods have spin only where it found one. Free molecules and solids were relaxed in rev-vdW-DF2 too, in cells and meshes of their own, and each method has one cutoff for them and the slab. Atoms count as bonded within 1.22 times the sum of their covalent radii plus 0.1 Å, and hollows of different stacking aren't told apart. Wavenumbers are with the slab held still, so by the reduced mass the stretch of a bond to one of its atoms is too low, by up to about half where that atom is much the lighter.", "search": "The learned potential PET-MAD relaxed 112 starts, which were made by docking it at random sites. It then tried 96 changes to the lowest. Another learned potential relaxed 144 more starts. DFT relaxed 5 of the proposed structures.", "known_errors": ["Against 9 binding energies of H, O and small molecules on Ru, Rh and Ir, derived from measurements, the mean absolute error was 0.33 eV (29% of the mean size) in rev-vdW-DF2, 0.49 (43%) in r²SCAN+rVV10, 0.33 (29%) in optB88-vdW and 0.29 (25%) in RPBE. In rev-vdW-DF2, all of them were too strong. RPBE's error is mostly that of NH₃ and two alkanes, which it binds too weakly or not at all. In rev-vdW-DF2, 7 differences between them of over 0.2 eV (0.61 on average) were 25% off, and 100% had the right sign. So rev-vdW-DF2 missed our pass mark (0.2 eV and 25%, with differences under 50% off and 85% right in sign). Trends between faces are barely tested. No measured case had a halogen, a precursor or a large ligand, or was on Mo or a compound.", "In all 26 whole reactions that were checked against tabulated enthalpies (of metal halides, carbonyls and RuO₄), all four methods put the way from the gaseous precursor to the film too far uphill, by a mean 1.6 to 1.9 eV a molecule (47% to 57% of the mean size). Their spread doesn't show this error, and how it's shared among the steps is unknown.", "A random 75 early fragments were searched again, about three times as hard and from another seed. In rev-vdW-DF2 that found a state over 0.1 eV lower (3% of a mean formation energy) in 6 of them, by at most 0.8 eV. The larger ones among them had had about 50 to 65 starts on PET-MAD, where later ones have 112."], "first_starts_that_became_something_else_on_PET-MAD": {"Zr(CH3CH(CH2)CH3)F2* + F*": 1}, "formation_energy_eV": {"reaction": "Zr(solid) + 4 CH4(g) + 3 HF(g) → Zr(CH3CH(CH2)CH3)F3* + 5 H2(g)", "rev-vdW-DF2": -4.46, "r²SCAN+rVV10": -4.76, "optB88-vdW": -4.82, "RPBE": -2.52, "range": "2.30 eV, 56% of their mean size (0.36 eV without RPBE)", "signs": "agree"}, "in_rev-vdW-DF2": {"bonded": "Zr to 4 Al and 1 Zr; C to 1 Al; F to 1 Al (×3)", "bonds_to_the_slab_Å": {"Zr1–Al(s)": [2.91, 3.01, 3.02, 3.03], "Zr1–Zr(s)": [2.92], "C2–Al(s)": [2.28], "F15–Al(s)": [1.9], "F16–Al(s)": [1.9], "F17–Al(s)": [1.89]}, "own_bonds_Å": {"Zr1–C2": 2.36, "C2–C5": 1.54, "C5–C7": 1.53, "C5–C11": 1.53, "Zr1–F15": 2.11, "Zr1–F16": 2.13, "Zr1–F17": 2.15}, "bader_charge_e": -1.71, "bader_charges_e": {"Zr1": 1.56, "C2": -0.7, "C5": 0.06, "C7": 0.03, "C11": 0.03, "F15": -0.87, "F16": -0.87, "F17": -0.87}, "work_function_eV": {"clean": 4.21, "with_it": 3.83}, "d_band_centre_of_the_bonded_atoms_when_clean_eV": 1.24, "largest_move_of_a_slab_atom_Å": 0.18, "poses_and_their_eV_above_it_on_the_structures_mesh": [["Zr to 4 Al and 1 Zr; C to 1 Al; F to 1 Al (×3)", 0.0], ["Zr to 4 Al and 1 Zr; C to 1 Al; F to 1 Al (×3)", 0.03], ["Zr to 4 Al and 1 Zr; C to 1 Al; F to 1 Al (×3)", 0.07], ["Zr to 4 Al and 1 Zr; C to 1 Al; F to 1 Al (×3)", 0.16], ["Zr to 5 Al; C to 1 Al; F to 1 Al (×3)", 0.23]], "structure_Å": "Zr1 0.00 0.00 1.41; C2 0.02 2.26 2.09; H3 1.11 2.10 2.25; H4 -0.04 3.35 1.91; C5 -0.77 2.00 3.40; H6 -0.92 0.90 3.56; C7 -2.15 2.63 3.33; H8 -2.06 3.73 3.26; H9 -2.72 2.29 2.45; H10 -2.74 2.40 4.23; C11 0.03 2.49 4.61; H12 -0.52 2.29 5.55; H13 1.01 2.00 4.68; H14 0.19 3.58 4.54; F15 -2.10 -0.03 1.63; F16 2.07 -0.21 1.83; F17 0.12 -2.11 1.84; Zr(s) 0.13 -0.19 -1.50; Al(s) 2.62 -0.64 0.06; Al(s) 0.59 -2.66 0.09; Al(s) -2.54 0.28 -0.20; Al(s) -0.45 2.42 -0.14"}, "run_times": ["a search for a fragment's poses with the learned potential PET-MAD (101 atoms): 845 s on 16 vCPUs (Intel Xeon).", "relaxations with a learned potential, and not DFT (101 atoms): 29 s on one shared H100.", "rev-vdW-DF2 relaxation of a slab, 6 runs (84 to 101 atoms): 34 to 544 s each on 16 vCPUs (AMD EPYC, Intel Xeon).", "rev-vdW-DF2 single point on a slab, with a search for lower electronic states, 3 runs (84 to 101 atoms): 20 to 343 s each on 16 vCPUs (AMD EPYC).", "r²SCAN+rVV10 single point on a slab, with a search for lower electronic states, 2 runs (84 to 101 atoms): 112 to 140 s each on 16 vCPUs (AMD EPYC).", "optB88-vdW single point on a slab, with a search for lower electronic states, 2 runs (84 to 101 atoms): 71 to 121 s each on 16 vCPUs (AMD EPYC, Intel Xeon).", "RPBE single point on a slab, with a search for lower electronic states, 2 runs (84 to 101 atoms): 30 to 92 s each on 16 vCPUs (AMD EPYC, Intel Xeon).", "rev-vdW-DF2 force constants of an adsorbate by finite differences in the DFT code, 3 runs (101 atoms): 488 to 1,053 s each on 16 vCPUs (AMD EPYC, Intel Xeon)."]}